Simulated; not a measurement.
{"title": "SnCl₂(g) → SnCl₂*, at the two atoms of one dimer (bare Si and bare Si) on Si(001)-2×1", "sort": "addition to dangling bonds", "process": "epitaxy on Si from the vapour, or its doping, pretreatment or contamination", "equation": "SnCl₂(g) → SnCl₂*", "surface": "Si(001)-2×1: rows of dimers, eight to a cell. It is clean. The site is the two atoms of one dimer (Si and Si), which are bare. In the equation, * marks a group on the surface.", "molecules": ["tin dichloride"], "series": [{"series": "addition to dangling bonds, as the reaction changes (crystal: Si; face: (001)-2×1; cover of the other sites: none; at the two atoms of one dimer (bare Si and bare Si))", "what_changes": "the reaction", "here": "SnCl₂(g) → SnCl₂*"}, {"series": "addition to dangling bonds, as the crystal changes (reaction: SnCl₂(g) → SnCl₂*; face: (001)-2×1; cover of the other sites: none; site: the two atoms of one dimer)", "what_changes": "the crystal", "here": "Si, at the two atoms of one dimer (bare Si and bare Si)"}, {"series": "addition to dangling bonds, as the cover of the other sites changes (reaction: SnCl₂(g) → SnCl₂*; crystal: Si; face: (001)-2×1; at the two atoms of one dimer (bare Si and bare Si))", "what_changes": "the cover of the other sites", "here": "none"}, {"series": "addition to dangling bonds, as the site changes (reaction: SnCl₂(g) → SnCl₂*; crystal: Si; face: (001)-2×1; cover of the other sites: none)", "what_changes": "the site", "here": "at the two atoms of one dimer (bare Si and bare Si)"}, {"series": "addition to dangling bonds, as the site's atoms change (reaction: SnCl₂(g) → SnCl₂*; crystal: Si; face: (001)-2×1; cover of the other sites: none; site: the two atoms of one dimer)", "what_changes": "the site's atoms", "here": "at the two atoms of one dimer (bare Si and bare Si)"}], "method": {"slab": "The slab has 7 atomic layers, and was built at the bulk's r²SCAN+rVV10 lattice constants. Its lowest two layers are held, as is the underside's ending of H. The top's reconstruction and cover were chosen, and weren't tested against others. For this record DFT relaxed all but the 64 held atoms of the slab's 144 (Si₁₁₂H₃₂), in a periodic cell of 15.37 by 15.37 Å at 90° (2.36 nm²) that is 27.5 Å high.", "dft": "Plane-wave PAW DFT in our DFT code, with a cutoff of 510 eV (around which the plane waves fade out), the single k-point (0.25, 0.25), Gaussian smearing of 0.02 eV and a dipole correction. Each gas is one molecule in a box, at the same cutoff. Structures were converged on r²SCAN+rVV10's own forces, to 0.03 eV/Å unless a doubt says otherwise, by our optimiser, in which a learned potential only chooses the next point. Each energy is then a single point with a search for lower electronic states, magnetic ones included. The values in HSE06-D3(BJ), rev-vdW-DF2 and RPBE are such single points on r²SCAN+rVV10's structures, and not those methods' own minima or saddles. RPBE has no dispersion term, so can put a state that dispersion binds, as it does a large adsorbed molecule, far too high.", "search": "Paths were searched with the potential PET-MAD (PET-MAD-S 1.6, learned from r²SCAN without spin), with D3(BJ) added. From 1 choice of reacting atoms it relaxed 116 poses with the bonds half made, tried to climb from 11 of them to saddles, and drove the bonds from 10 other starts, and found 16 paths, repeats included. One of the lowest paths was then tried in DFT. A lower path, or another reaction altogether, may exist. Any barrier between the gas and the path's start wasn't searched for in DFT.", "zero_point_terms": "They are harmonic, from the vibrations of 9 atoms at and around the reacting bonds, with all the others held. Each is for r²SCAN+rVV10's own states, and needn't suit a method whose value is between others. "}, "known_errors": ["This sort of step missed our check against measurements. Against the measured activation energy of acetylene's sticking on Si(001), with zero-point terms added and the lowest of our mechanisms, r²SCAN+rVV10 was 0.50 eV too low (311% of its size). On the same structures the error was 0.48 eV (302%) in HSE06-D3(BJ), 0.41 eV (255%) in rev-vdW-DF2, 0.01 eV (6%) in RPBE. An apparent activation energy of sticking is only a rough measure of the saddle's energy from the gas.", "In 94 random steps of this kind, a second search with two to four times the tries found a path more than 0.1 eV lower, or one with no barrier, in 6, where barriers averaged 1.0 eV. Six slower ones hadn't ended, and neither search can find a mechanism that wasn't among its routes.", "On our structures, mostly of non-metals, VASP's single points repeated 133 of r²SCAN+rVV10's barriers to 0.008 eV on average (1% of their mean size), and 159 reaction energies to 0.012 eV (1%). A finer k-mesh moved such values by under 0.01 eV on average (under 1%), and by 0.17 eV at most.", "Energies are electronic ones, extrapolated to no smearing, with no zero-point, thermal or entropy terms and no spin–orbit coupling. They hold for this slab and coverage, and the slab's size wasn't varied for this case."], "doubts": ["Some of these results are doubtful; see the notes after them."], "reacting_bonds": {"site_and_mechanism": "the Sn atom bridges the two sites", "bonds_to_form": ["Sn145–Si11", "Sn145–Si12"]}, "outcome": "No barrier was found along this path. DFT followed it downhill to the reacted state. It starts 0.30 eV below the reactants apart, with the gas's nearest atom 4.0 Å from one of the surface's.", "values": [{"quantity": "barrier from the path's start to its end", "definition": "No saddle was found, in r²SCAN+rVV10. The other methods didn't test that.", "eV": {"r²SCAN+rVV10": 0.0}}, {"quantity": "reaction energy, with further reactions", "definition": "The energy of the path's end less that of the reactants apart. It's negative where the step releases energy. The product is the minimum in which this path ends, and may not be the lowest. It isn't that of the equation as written, since other bonds have changed too (in the path's end, Si7–Cl146 and Si8–Sn145 formed, and Sn145–Cl146 parted).", "eV": {"r²SCAN+rVV10": -2.34, "HSE06-D3(BJ)": -2.3, "rev-vdW-DF2": -1.99, "RPBE": -1.36}, "agreement": "The slab's 3 methods with dispersion agree on the sign, and span 0.35 eV, or 15% of r²SCAN+rVV10's value. RPBE, without dispersion, has the same sign as r²SCAN+rVV10.", "zero_point_term_to_add_eV": {"r²SCAN+rVV10": 0.04}}], "notes": ["HSE06-D3(BJ)'s values are less sure, since the program warned of the surface before the step and the path's end (dispersion reference change)."], "states": {"about": "All of these are r²SCAN+rVV10's, unless a key names another method. An atom's number is its place in the cell, and a bonded neighbour is any atom within about 1.3 times the sum of the covalent radii, which at a saddle can be a mere contact. Energies count from the surface before the step, with any arriving gas far away. Bader's charges are left out where their basins were doubtful, and on a slab with covalent bonds between like atoms, where their signs can mislead. Löwdin's are on another scale, and are too positive by the electrons that their orbitals miss, as their mean shows. A slab's gap and edges are those of the whole thin slab at its k-points, surface states and underside included, so they aren't the material's own. Those points omit Γ, so they can overstate even the slab's gap, and serve only to compare states. Where a molecule has no bound empty level, its LUMO is a state of its box. The dipole is the whole cell's, and is positive where its positive end is on top.", "in_order": [{"state": "the surface before the step", "is": "a minimum", "bonded_neighbours_Å": {"Si11": "Si12 2.34, Si23 2.39, Si27 2.39", "Si12": "Si24 2.33, Si28 2.33, Si11 2.34"}, "loewdin_charges_e": {"Si11": -0.12, "Si12": 0.24, "mean of all atoms": 0.04}, "gap_eV": {"r²SCAN+rVV10": 0.58, "HSE06-D3(BJ)": 0.96}, "band_edges_from_the_vacuum_eV": {"r²SCAN+rVV10": {"highest_filled": -5.34, "lowest_empty": -4.76}, "HSE06-D3(BJ)": {"highest_filled": -5.51, "lowest_empty": -4.55}}, "dipole_e_Å": -0.33}, {"state": "the arriving gas", "is": "a molecule of SnCl₂", "bonded_neighbours_Å": {"Sn145": "Cl146 2.37, Cl147 2.37"}, "loewdin_charges_e": {"Sn145": 0.79, "mean of all atoms": 0.04}, "homo_lumo_gap_eV": {"r²SCAN+rVV10": 3.53, "HSE06-D3(BJ)": 4.16}}, {"state": "the path's start", "is": "no minimum, but the point from which DFT's free relaxation began, as the potential's search placed it", "energy_eV": -0.3, "lengths_Å": {"Sn145–Si11": 4.03, "Sn145–Si12": 4.52}}, {"state": "the path's end", "is": "a minimum", "energy_eV": -2.34, "lengths_Å": {"Sn145–Si11": 2.8, "Sn145–Si12": 2.63}, "bonded_neighbours_Å": {"Si11": "Si23 2.35, Si27 2.39, Si12 2.44, Sn145 2.80", "Si12": "Si24 2.31, Si28 2.33, Si11 2.44, Sn145 2.63", "Sn145": "Cl147 2.37, Si12 2.63, Si11 2.80, Si8 2.89"}, "loewdin_charges_e": {"Si11": -0.07, "Si12": -0.02, "Sn145": 0.56, "mean of all atoms": 0.04}, "gap_eV": {"r²SCAN+rVV10": 0.64, "HSE06-D3(BJ)": 1.01}, "dipole_e_Å": -0.64, "other_bonds_since_the_reactants": "Si7–Cl146 and Si8–Sn145 formed, and Sn145–Cl146 parted"}]}, "structures": {"about": "Positions in Å of the reacting groups and the atoms that hold them, with the vacuum along +z. The slab is periodic in its plane, so two bonded atoms may be printed a cell apart. The minima and saddles are r²SCAN+rVV10's.", "the path's start": "Si7 8.69 3.84 14.56; Si8 10.92 3.84 15.28; Si11 8.36 7.69 15.30; Si12 10.58 7.69 14.54; Si23 7.80 5.87 13.84; Si24 11.44 5.65 13.81; Si27 7.80 9.50 13.84; Si28 11.44 9.72 13.81; Sn145 9.92 7.67 19.01; Cl146 8.97 5.61 19.74; Cl147 8.41 9.14 20.11", "the path's end": "Si7 8.26 3.83 14.85; Si8 10.64 4.06 14.99; Si11 8.50 7.51 15.07; Si12 10.92 7.71 14.78; Si23 7.76 5.77 13.67; Si24 11.43 5.79 13.60; Si27 7.79 9.48 13.91; Si28 11.47 9.76 13.80; Sn145 10.24 6.24 16.85; Cl146 7.49 3.89 16.79; Cl147 10.16 6.61 19.19"}, "notes_on_the_results": {"doubts": ["By the path's end, Si7–Cl146 and Si8–Sn145 formed, and Sn145–Cl146 parted too. The equation doesn't show that, and the energies include it."]}, "run_times": ["relaxations with the learned potential PET-MAD and D3(BJ) (144 atoms): 34 s on 8 vCPUs (AMD EPYC).", "r²SCAN+rVV10 relaxation in our DFT code, with the learned potential PET-MAD choosing the steps, 2 runs (144 atoms): 44 to 70 s each on 16 vCPUs (AMD EPYC).", "r²SCAN+rVV10 single point in our DFT code, with a search for lower electronic states, 4 runs (144 to 147 atoms): 110 to 540 s each on 16 vCPUs (AMD EPYC, Intel Xeon).", "search for the step's paths with the learned potential PET-MAD and D3(BJ) (147 atoms): 5,450 s on 16 vCPUs (AMD EPYC).", "r²SCAN+rVV10 relaxation of a molecule in our DFT code, with the learned potential PET-MAD choosing the steps (3 atoms): 27 s on 8 vCPUs (AMD EPYC 9755).", "r²SCAN+rVV10 single point of a molecule in our DFT code, with a search for lower electronic states (3 atoms): 41 s on 8 vCPUs (Intel Xeon).", "r²SCAN+rVV10 search for saddles and their ends in our DFT code, with the learned potential PET-MAD choosing the steps (147 atoms): 845 s on 16 vCPUs (Intel Xeon).", "rev-vdW-DF2 single point of a molecule in our DFT code, with a search for lower electronic states (3 atoms): 28 s on 8 vCPUs (Intel Xeon).", "RPBE single point of a molecule in our DFT code, with a search for lower electronic states (3 atoms): 9 s on 8 vCPUs (Intel Xeon).", "HSE06-D3(BJ) single point of a molecule in our DFT code, with a search for lower electronic states (3 atoms): 26 s on 8 vCPUs (Intel Xeon).", "rev-vdW-DF2 single point in our DFT code, with a search for lower electronic states, 2 runs (144 to 147 atoms): 59 to 110 s each on 16 vCPUs (AMD EPYC, Intel Xeon 6975P-C).", "RPBE single point in our DFT code, with a search for lower electronic states, 2 runs (144 to 147 atoms): 51 to 55 s each on 16 vCPUs (AMD EPYC).", "HSE06-D3(BJ) single point in our DFT code, with a search for lower electronic states (144 atoms): 22 s on one H200.", "HSE06-D3(BJ) single point in our DFT code, with a search for lower electronic states (147 atoms): 788 s on 16 vCPUs (Intel Xeon).", "r²SCAN+rVV10 force constants by finite differences in our DFT code, 2 runs (144 to 147 atoms): 368 to 929 s each on 16 vCPUs (AMD EPYC, Intel Xeon).", "r²SCAN+rVV10 force constants by finite differences in our DFT code (3 atoms): 81 s on 8 vCPUs (Intel Xeon)."]}